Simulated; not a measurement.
{"fragment": "Al(CH3)Cp", "formula": "AlC6H8", "abbreviations": {"Cp": "cyclopentadienyl, C5H5"}, "face": "Al₃Ti(110)", "about": "Part of a network of reactions for the thermal atomic layer deposition of Al3Ti on itself. The slab was cut from the crystal at rev-vdW-DF2's lattice (a = 3.833, c = 8.610 Å), and is 8.1 Å thick, with its lowest 57% of atoms held and Al outermost. In rev-vdW-DF2 it had the lowest surface energy of 23 endings of 9 low-index faces that aren't polar, each in its smallest cell, at chemical potentials midway between those of the film's equilibria with its two neighbouring solids. In rev-vdW-DF2's tests of this slab with Cl, CO and an adatom, a finer k-mesh than the energies' moved an energy of adsorption by up to 0.03 eV (1.9%), a wider cell (where the site was the same) by 0.007 eV (0.5%), and more held layers by 0.07 eV (4.5%), where the percentages are of those energies' mean size.", "method": "Plane-wave PAW DFT. rev-vdW-DF2 made the structures and vibrations, from starts that learned potentials proposed, and r²SCAN+rVV10, optB88-vdW and RPBE are single points on those structures. optB88-vdW is close kin to rev-vdW-DF2, so their agreement shows little, and RPBE has no dispersion, so it binds large fragments too weakly. A star marks what is adsorbed. Each fragment is alone in its cell on a clean face, where a film that grows is crowded and rough. Energies are electronic, with no zero-point energy unless they say so. The slab is Al66Ti18, with its lowest 48 atoms held, in a cell of 1.40 nm² by 25 Å, with a dipole correction. Its k-mesh is 2×2 shifted for structures and 3×3 shifted for energies, which are extrapolated from a Gaussian smearing of 0.2 eV. Each energy had a search for lower electronic states. rev-vdW-DF2's also tested for a magnet, and the other methods have spin only where it found one. Free molecules and solids were relaxed in rev-vdW-DF2 too, in cells and meshes of their own, and each method has one cutoff for them and the slab. Atoms count as bonded within 1.22 times the sum of their covalent radii plus 0.1 Å, and hollows of different stacking aren't told apart. Wavenumbers are with the slab held still, so by the reduced mass the stretch of a bond to one of its atoms is too low, by up to about half where that atom is much the lighter.", "search": "The learned potential PET-MAD relaxed 112 starts, which were made by docking it at random sites. It then tried 96 changes to the lowest. Another learned potential relaxed 144 more starts. DFT relaxed 5 of the proposed structures.", "known_errors": ["Against 9 binding energies of H, O and small molecules on Ru, Rh and Ir, derived from measurements, the mean absolute error was 0.33 eV (29% of the mean size) in rev-vdW-DF2, 0.49 (43%) in r²SCAN+rVV10, 0.33 (29%) in optB88-vdW and 0.29 (25%) in RPBE. In rev-vdW-DF2, all of them were too strong. RPBE's error is mostly that of NH₃ and two alkanes, which it binds too weakly or not at all. In rev-vdW-DF2, 7 differences between them of over 0.2 eV (0.61 on average) were 25% off, and 100% had the right sign. So rev-vdW-DF2 missed our pass mark (0.2 eV and 25%, with differences under 50% off and 85% right in sign). Trends between faces are barely tested. No measured case had a halogen, a precursor or a large ligand, or was on Mo or a compound.", "In all 26 whole reactions that were checked against tabulated enthalpies (of metal halides, carbonyls and RuO₄), all four methods put the way from the gaseous precursor to the film too far uphill, by a mean 1.6 to 1.9 eV a molecule (47% to 57% of the mean size). Their spread doesn't show this error, and how it's shared among the steps is unknown.", "A random 75 early fragments were searched again, about three times as hard and from another seed. In rev-vdW-DF2 that found a state over 0.1 eV lower (3% of a mean formation energy) in 6 of them, by at most 0.8 eV. The larger ones among them had had about 50 to 65 starts on PET-MAD, where later ones have 112."], "first_starts_that_became_something_else_on_PET-MAD": {"Al(Cp)* + CH3*": 2}, "formation_energy_eV": {"reaction": "Al(solid) + 6 CH4(g) → Al(CH3)(Cp)* + 8 H2(g)", "rev-vdW-DF2": 5.24, "r²SCAN+rVV10": 5.98, "optB88-vdW": 5.12, "RPBE": 6.9, "range": "1.78 eV, 31% of their mean size (0.86 eV without RPBE)", "signs": "agree"}, "in_rev-vdW-DF2": {"bonded": "Al to 3 Al and 1 Ti; C to 1 Al", "bonds_to_the_slab_Å": {"Al1–Ti(s)": [2.71], "Al1–Al(s)": [2.76, 2.84, 3.12], "C8–Al(s)": [2.4]}, "own_bonds_Å": {"Al1–C2": 2.02, "C6–C8": 1.41, "C8–C10": 1.43, "Al1–C12": 2.52, "C10–C12": 1.4, "Al1–C14": 2.25, "C6–C14": 1.42, "C12–C14": 1.44}, "bader_charge_e": -0.44, "bader_charges_e": {"Al1": 1.05, "C2": -0.71, "C6": -0.12, "C8": -0.27, "C10": -0.1, "C12": -0.15, "C14": -0.36}, "work_function_eV": {"clean": 4.3, "with_it": 4.01}, "d_band_centre_of_the_bonded_atoms_when_clean_eV": 1.23, "largest_move_of_a_slab_atom_Å": 0.14, "wavenumbers_cm-1": "48 55 72 108 133 137 158 177 183 209 240 295 544 572 581 613 638 723 759 767 817 822 849 863 983 1011 1048 1052 1106 1184 1239 1339 1354 1386 1400 1405 1429 2898 2966 2971 3097 3100 3120 3121 3135", "poses_and_their_eV_above_it_on_the_structures_mesh": [["Al to 3 Al and 1 Ti; C to 1 Al", 0.0], ["Al to 2 Al and 1 Ti; C to 1 Al", 0.18]], "structure_Å": "Al1 0.00 0.00 1.45; C2 1.24 -1.04 2.67; H3 1.26 -2.14 2.56; H4 0.95 -0.85 3.72; H5 2.28 -0.70 2.54; C6 -2.20 1.75 2.68; H7 -3.24 1.40 2.62; C8 -1.73 3.04 2.35; H9 -2.35 3.89 2.08; C10 -0.34 3.09 2.66; H11 0.30 3.97 2.55; C12 0.05 1.85 3.17; H13 1.03 1.59 3.55; C14 -1.10 0.98 3.15; H15 -1.21 0.04 3.70; Ti(s) -0.53 0.13 -1.20; Al(s) 0.84 2.31 0.02; Al(s) -1.90 -2.02 0.01; Al(s) 0.87 -2.12 -0.09; Al(s) -1.94 2.28 0.08"}, "run_times": ["a search for a fragment's poses with the learned potential PET-MAD (99 atoms): 727 s on 16 vCPUs (Intel Xeon).", "relaxations with a learned potential, and not DFT (99 atoms): 30 s on one shared H100.", "rev-vdW-DF2 relaxation of a slab, 6 runs (84 to 99 atoms): 22 to 452 s each on 16 vCPUs (AMD EPYC, Intel Xeon).", "rev-vdW-DF2 single point on a slab, with a search for lower electronic states, 3 runs (84 to 99 atoms): 16 to 228 s each on 16 vCPUs (AMD EPYC).", "r²SCAN+rVV10 single point on a slab, with a search for lower electronic states, 2 runs (84 to 99 atoms): 87 to 340 s each on 16 vCPUs (AMD EPYC, Intel Xeon).", "optB88-vdW single point on a slab, with a search for lower electronic states, 2 runs (84 to 99 atoms): 23 to 109 s each on 16 vCPUs (AMD EPYC, Intel Xeon).", "RPBE single point on a slab, with a search for lower electronic states, 2 runs (84 to 99 atoms): 21 to 32 s each on 16 vCPUs (AMD EPYC).", "rev-vdW-DF2 force constants of an adsorbate by finite differences in the DFT code, 3 runs (99 atoms): 553 to 1,051 s each on 16 vCPUs (Intel Xeon)."]}